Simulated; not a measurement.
{"formula": "BiCl", "space_group": "C2/m", "property": "refractive index and optical absorption", "method": {"name": "r²SCAN+rVV10 by independent particles, moved to HSE06's gap, without excitons, local fields, phonons or spin–orbit coupling", "program": "dft", "known_error": "In our test on PbTe, whose gap spin–orbit coupling nearly closes, this method falsely made it a solar cell of 28% efficiency."}, "notes": ["Local fields would lower the index and the absorption most for light polarised perpendicular to its chains. If p, d or f levels of Bi form a band edge, spin–orbit coupling mixes them, which can shrink the spread between polarisations.", "The onsets share the error of HSE06's gap. In our tests on 56 compounds of Tl, Pb or Bi, HSE06 without spin–orbit coupling missed the measured gap by 0.5 eV on average, and was usually too wide.", "Coordinates of k are in the reciprocal axes of the conventional cell.", "The remaining notes are on the crystal's structure and ground state.", "The ground state's two gaps alone don't show whether spin–orbit coupling has inverted the bands.", "Without spin–orbit coupling, the gap in r²SCAN+rVV10 of a compound of Pb, Bi or Po can be far wider than the real one, as it is in PbTe and Bi₂Te₃.", "With spin–orbit coupling a gap in r²SCAN+rVV10 is usually too narrow, unless the bands are inverted, so it needn't be nearer the real one than the gap without."], "caution": "Some of these results are doubtful; see the notes after them.", "values": {"refractive_index_at_long_wavelengths": 2.93, "electronic_permittivity": 8.61, "refractive_index_at_589_nm": 3.35, "refractive_index_at_589_nm_by_polarisation": {"nearly perpendicular to the bc plane": 2.77, "along b": 3.02, "at 4° from c": 4.26}, "birefringence_at_long_wavelengths": 0.422, "birefringence_at_589_nm": 1.484, "abbe_number": null, "onset_of_direct_absorption_at_1_per_μm_eV": 1.11, "onset_above_band_gap_eV": 0.1, "onset_of_direct_absorption_at_10_per_μm_eV": 2.09, "direct_absorption_at_589_nm_per_μm": 10, "efficiency_of_an_ideal_solar_cell_0.5_μm_thick_by_direct_absorption_percent": 28.4}, "structure": {"cell": {"a": 12.751, "b": 4.16, "c": 9.965, "beta": 109.32}, "sites": [["Bi", "4i", 0.1636, 0, 0.4921], ["Bi", "4i", 0.2213, 0, 0.8143], ["Cl", "4i", 0.127, 0, 0.134], ["Cl", "4i", 0.432, 0, 0.233]], "relaxed_in": "r²SCAN+rVV10", "starting_structure": "a guess, made by putting other elements into another crystal's structure, and relaxing or resizing it with learned potentials"}, "ground_state": {"method": "r²SCAN+rVV10", "program": "dft", "energy_above_hull_meV_per_atom": 40, "magnetic_order": "none"}, "notes_on_the_results": {"notes": ["Spin–orbit coupling takes much of HSE06's gap, so this spectrum, which lacks it, may be far from the real one.", "Every transition is moved up by 0.28 eV, which makes the least direct gap 1.09 eV, as in HSE06. The band gap in HSE06 is 1.01 eV, and without phonons nothing is absorbed between the two.", "The transition across r²SCAN+rVV10's least direct gap, at the zone-boundary point k = (1, 0, 0), is allowed: its Kane energy 2|p|²/m is 1.39 eV, as a mean over polarisations.", "Some polarisation reaches 1 per μm at 1.09 eV, and at 1.53 eV all of them do, a spread of 0.43 eV. The first polarisation lies at 5° from a and the last at 33° from c, 82° apart.", "Up to 8 eV, the mean ε₂, smoothed by 0.1 eV, has a peak of 12 at 5.4 eV.", "Light of 589 nm lies above the direct gap, so the index there is the real part of a complex one, which we haven't tested and which can change fast with the wavelength. The mean index doesn't rise from 656 nm to 486, where it is 3.25 and 3.20, so it has no Abbe number.", "The mean indices, the absorption, its onsets and the efficiency are from n and k averaged over the three principal polarisations, whose permittivities are the eigenvalues of the complex tensor. The electronic permittivity is the mean of those eigenvalues in the static limit, and so needn't be the mean index squared. At 589 nm the three polarisations have indices of 2.78, 3.02 and 4.26, and coefficients 4πk/λ of 4.3, 6.5 and 20 per μm. The onsets that are given for single polarisations are for linear ones, which needn't be these. Where the polarisations differ much, a real film or powder can be far from their mean, depending on its grains' size and orientation.", "Sunlight (AM1.5G) offers 47.7 mA/cm² above the band gap of 1.01 eV, of which a film 500 nm thick on a mirror, with no reflection at its front, absorbs 43.1 by direct transitions. With only the radiative loss of a perfect absorber with that gap, a film's efficiency would be 28.4%.", "Spin–orbit coupling, which is left out, narrows the least direct gap by 1.01 eV, and may move the onsets by as much. A solar cell's efficiency could be far from this one.", "Spin–orbit coupling may invert these bands, which would make this spectrum's edge false.", "The remaining notes are on the crystal's structure and ground state.", "The crystal's relaxation moved far from the starting structure.", "Another structure of this formula, one built by analogy with a form of BiBr, in space group C2/m too but with its atoms arranged differently, lies 8 meV per atom below the crystal."]}, "run_times": {"this_property": ["HSE06 single point with band energies (8 atoms, 81 k-points, bands at 6 k-points): 17 s on 16 vCPUs (AMD EPYC).", "r²SCAN+rVV10 single point with independent-particle optics (8 atoms, 144 k-points, 88 bands, k·p interpolation between the k-points): 79 s on 4 vCPUs (Intel Xeon).", "r²SCAN+rVV10 single point with independent-particle optics (8 atoms, 144 k-points, 1 k-point for the optics, 14 empty bands): 49 s on 4 vCPUs (Intel Xeon).", "Together these used 13 vCPU-minutes."]}}